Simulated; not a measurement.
{"formula": "RbLaSiTe4", "space_group": "P2_1/m", "property": "band gap", "method": {"name": "HSE06, without phonons or spin–orbit coupling, but for the values that name the coupling", "program": "dft", "known_error": "In our tests on 150 semiconductors to which it gave 1 to 4 eV, HSE06 missed the measured gap by 0.3 eV on average, and was up to about 1 eV too narrow in ionic ones."}, "notes": ["The change that spin–orbit coupling makes to the gap is from HSE06 made self-consistent with it.", "In our tests on 16 gaps under 4 eV, HSE06 with the coupling was 0.2 eV narrower than measured on average, and it can be 1 eV narrower in an ionic crystal.", "Coordinates of k are in the reciprocal axes of the conventional cell."], "structure": {"cell": {"a": 7.274, "b": 7.53, "c": 9.866, "beta": 108.7}, "sites": [["Rb", "2e", 0.2492, 0.25, 0.0606], ["La", "2e", 0.2347, 0.25, 0.5549], ["Si", "2e", 0.7891, 0.25, 0.6825], ["Te", "2e", 0.5897, 0.25, 0.4228], ["Te", "2e", 0.5975, 0.25, 0.8508], ["Te", "4f", 0.0165, 0.5096, 0.7248]], "relaxed_in": "r²SCAN+rVV10", "starting_structure": "a calculated one from the Alexandria database"}, "values": {"band_gap_eV": 1.61, "gap_type": "indirect", "valence_top_at": "Γ", "conduction_bottom_at": "zone-boundary point k = (0.5, 0, 0)", "least_direct_gap_eV": 1.77, "least_direct_gap_at": "Γ", "band_gap_with_spin_orbit_eV": 1.44, "least_direct_gap_with_spin_orbit_eV": 1.6}, "ground_state": {"method": "r²SCAN+rVV10", "program": "dft", "energy_above_hull_meV_per_atom": 0, "band_gap_eV": 1.25, "band_gap_with_spin_orbit_eV": 1.11, "magnetic_order": "none"}, "run_times": {"this_property": ["HSE06 single point with band energies (14 atoms, 30 k-points, bands at 5 k-points): 19 s on 32 vCPUs (Intel Xeon).", "HSE06 single point with band energies (14 atoms, 12 k-points, bands at 1 k-point): 15 s on 16 vCPUs (AMD EPYC).", "HSE06+SOC single point with band energies (14 atoms, 12 k-points, bands at 1 k-point): 85 s on 32 vCPUs (Intel Xeon).", "Together these used 59 vCPU-minutes."]}}